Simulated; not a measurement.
{"formula": "Ba2Cu2SbP", "space_group": "P-6m2", "property": "orbital make-up of the electronic states", "method": {"name": "r²SCAN+rVV10, with Löwdin's projections of the states", "program": "our DFT code", "known_error": "In our tests on 61 crystals, our DFT code and VASP agreed within 0.05 eV on a centre and 1 point on a share nine times in ten, but another choice of orbitals often changes a share by 10 to 60% of itself, and typically moves a centre by 0.1 eV, or by 0.3 for an early metal's d and 0.7 for a metal's p."}, "notes": ["Our DFT code projects the states on free atoms' orbitals, made orthogonal by Löwdin's method, and our own script averages over energy, so counts and shares are approximate.", "A shell's centre is the mean energy of the middle 80% of its filled states, over all its element's atoms, and its marks are the means around their 10% and 90% points. Its count includes its share of the bonds, so a formally empty shell has one too.", "Energies are from the Fermi level, and states are counted down to −12 eV, or −17 for Ba 5p, Sb 5s, Sb 5p and P 3p. A shell may have gaps between its marks, so its centre is a mean and needn't be a level. Weight in a distant band can pull a mark far out, and the centre too.", "Densities of states are of both spins, and are converged to about 5%, except beside narrow peaks and in dips. Those at the Fermi level are averaged over about 0.1 eV, so beside a steep edge they take in its tail.", "The rest of the states lies in shells that aren't named, such as most elements' outer s, or in no orbital, as between the atoms. Most metals' empty p shells aren't projected on, so their neighbours' counts and shares take in part of that weight.", "The empty d shell of Ba is projected on for the shares, and not for the counts.", "The d shell of Ba is wide enough to take in part of the neighbours' states, so its weight at the Fermi level can be too high.", "These states are calculated without spin–orbit coupling, which would split Ba 5p and Sb 5p."], "structure": {"cell": {"a": 4.387, "c": 9.348}, "sites": [["Ba", "2g", 0, 0, 0.2357], ["Cu", "1c", "1/3", "2/3", 0], ["Cu", "1f", "2/3", "1/3", 0.5], ["Sb", "1d", "1/3", "2/3", 0.5], ["P", "1e", "2/3", "1/3", 0]], "relaxed_in": "r²SCAN+rVV10", "starting_structure": "a calculated one from the Open Quantum Materials Database"}, "values": {"filled_shells": {"Ba 5p": {"electrons_per_atom": 6.0, "centre_eV": -13.94, "lower_mark_eV": -14.2, "upper_mark_eV": -13.2}, "Cu 3d": {"electrons_per_atom": 9.8, "centre_eV": -3.2, "lower_mark_eV": -3.9, "upper_mark_eV": -2.2}, "Sb 5s": {"electrons_per_atom": 1.7, "centre_eV": -9.56, "lower_mark_eV": -10.4, "upper_mark_eV": -6.6}, "Sb 5p": {"electrons_per_atom": 4.6, "centre_eV": -2.63, "lower_mark_eV": -4.8, "upper_mark_eV": -1.0}, "P 3p": {"electrons_per_atom": 4.7, "centre_eV": -2.93, "lower_mark_eV": -4.8, "upper_mark_eV": -1.5}}, "states_at_the_fermi_level_per_eV_per_atom": 0.16, "mean_states_per_eV_per_atom_in_ranges_from_the_fermi_level": {"−1.5 to 0 eV": 0.31, "−0.3 to 0 eV": 0.11, "0 to 0.3 eV": 0.25, "0 to 1.5 eV": 0.44}, "shares_at_the_fermi_level_percent": {"Ba 5d": 55, "Sb 5p": 22, "Cu 3d": 8, "P 3p": 3, "the rest": 12}, "states_at_the_fermi_level_per_eV_per_atom_of_its_element": {"Ba 5d": 0.27, "Cu 3d": 0.039, "Sb 5s": 0.002, "Sb 5p": 0.21, "P 3p": 0.029}}, "ground_state": {"method": "r²SCAN+rVV10", "program": "our DFT code", "energy_above_hull_meV_per_atom": 41, "magnetic_order": "none"}, "notes_on_the_results": {"notes": ["Within 1.5 eV of the Fermi level the density of states, per eV and atom and averaged over about 0.1 eV, is highest (0.98) at −1.35 eV. Within 1.5 eV of the Fermi level it is lowest (0.062) at the upper end of that range."]}, "run_times": {"this_property": ["Our DFT code, r²SCAN+rVV10 single point with density of states, 2 runs (6 atoms, 324 k-points, 2,023-point k-mesh for the density of states): 48 to 60 s each on 4 vCPUs (AMD EPYC).", "Of these, the runs added for the analysis of the shells (methods run: r²SCAN+rVV10) used 4.0 vCPU-minutes.", "Of these, the runs added for the analysis of the Fermi level (methods run: r²SCAN+rVV10) used 3.2 vCPU-minutes.", "A calculation may also rest on runs that weren't added for it."]}}